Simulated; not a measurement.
{"formula": "AgMg2AlSe4", "space_group": "I-42m", "property": "electric field gradients and quadrupole couplings", "method": {"name": "r²SCAN+rVV10", "program": "dft", "known_error": "In our tests on 74 crystals, 83 quadrupole couplings of various elements lay typically 10% from the measured ones, and within 25% four times in five, though small ones can be far off."}, "notes": ["The gradients are for atoms at rest. Vzz is the tensor's principal value of largest size. A coupling is the size of eQVzz/h, for the isotope's tabulated quadrupole moment Q (Stone, IAEA, INDC(NDS)-0833, 2021).", "The remaining notes are on the crystal's structure and ground state.", "r²SCAN+rVV10 puts Cu's and Ag's filled d levels too high, so such a compound's gap is typically 0.6 to 1.1 eV too narrow, and can close."], "values": {"sites": {"Ag": {"Vzz_1e21_V_per_m2": 4.24, "asymmetry": 0.0}, "Mg": {"Vzz_1e21_V_per_m2": 0.183, "asymmetry": 0.0, "isotope": "25Mg", "quadrupole_coupling_size_MHz": 0.878, "highest_NQR_line_MHz": 0.263}, "Al": {"Vzz_1e21_V_per_m2": -0.21, "asymmetry": 0.0, "Vzz_axis": "along c", "isotope": "27Al", "quadrupole_coupling_size_MHz": 0.74, "highest_NQR_line_MHz": 0.222}, "Se": {"Vzz_1e21_V_per_m2": 9.95, "asymmetry": 0.08}}}, "structure": {"cell": {"a": 5.971, "c": 11.289}, "sites": [["Ag", "2a", 0, 0, 0], ["Mg", "4d", 0, 0.5, 0.25], ["Al", "2b", 0, 0, 0.5], ["Se", "8i", 0.2305, 0.2305, 0.3775]], "relaxed_in": "r²SCAN+rVV10", "starting_structure": "a calculated one from the Alexandria database"}, "ground_state": {"method": "r²SCAN+rVV10", "program": "dft", "energy_above_hull_meV_per_atom": 10, "magnetic_order": "none"}, "notes_on_the_results": {"notes": ["By Löwdin's projections, Al's p orbital along the axis of Vzz holds 0.58 electrons, and the two across it 0.55 each on average. These counts move charge from anions to cations, so they compare only between sites with like neighbours, and to about 0.03 electron. So small an imbalance says little about the gradient."]}, "run_times": {"this_property": ["r²SCAN+rVV10 single point with electric field gradients (8 atoms, 200 k-points): 14 s on 4 vCPUs (AMD EPYC).", "r²SCAN+rVV10 single point (8 atoms, 200 k-points): 33 s on 4 vCPUs (Intel Xeon).", "Together these used 3.1 vCPU-minutes."]}}